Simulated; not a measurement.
{"formula": "SmAlO3", "space_group": "Pnma", "property": "relaxed structure and ground state", "method": {"name": "r²SCAN0", "program": "our DFT code", "in_general": "The crystal is relaxed with density functional theory in our DFT code, a plane-wave PAW code, using r²SCAN0, a hybrid of r²SCAN with a quarter of exact exchange, with spin. DFT starts from a learned potential's guess (PET-MAD or PET-OMat) where that lies near the starting structure, and from the starting structure too where the guess goes far. A few collinear magnetic orders are tried wherever a moment survives, and the relaxation keeps the starting symmetry unless such an order lowers it. All this is at 0 K, for perfectly ordered crystals, without zero-point energy, spin–orbit coupling, a Hubbard U or long-range dispersion forces. Here r²SCAN relaxes each crystal first and searches its magnetic orders. r²SCAN0 then relaxes it again on a coarser k-mesh, and its energy is corrected to the usual mesh by the change that r²SCAN shows between the two. In HSE06, where we tested it, that leaves an error of about 2 meV per atom in an insulator, and up to 20 in a metal. Where both functionals give a crystal no moments and a gap of over 0.15 eV, and r²SCAN shows that the coarser mesh displaces its structure, that is corrected in the same way.", "caveats": ["Holding 4f in the core can leave false steps in formation energy against La and Lu, which keep it in the valence. We haven't measured them in r²SCAN0. A frozen 4f shell overstates the lanthanides' contraction. In our r²SCAN tests against measured cells, insulators' volumes were typically 2% too large with Pr or Nd and 1 to 2% too small with Dy to Tm, against 0.5% too large with Y, La or Lu.", "Our PAW files hold the 4f electrons of Sm in the core, as those of a trivalent ion, so its 4f moments and levels are left out unless a method treats that shell by name."]}, "notes": ["Sm is calculated as trivalent, with its 4f electrons held in the core, so their moment and levels are left out. Its PAW file is pslibrary's, regenerated by Quantum ESPRESSO 7.5's atomic code with an added f projector that was set by agreement with VASP.", "Holding 4f in the core can leave false steps in formation energy against La and Lu, which keep it in the valence. We haven't measured them in r²SCAN0. A frozen 4f shell overstates the lanthanides' contraction. In our r²SCAN tests against measured cells, insulators' volumes were typically 2% too large with Pr or Nd and 1 to 2% too small with Dy to Tm, against 0.5% too large with Y, La or Lu."], "values": {"volume_Å3_per_atom": 10.26, "density_g_per_cm3": 7.29, "band_gap_eV": 7.31, "least_direct_gap_eV": 7.33, "magnetic_order_without_4f_moments": "none"}, "structure": {"cell": {"a": 5.26, "b": 7.424, "c": 5.256}, "sites": [["Sm", "4c", 0.0283, 0.25, 0.4933], ["Al", "4a", 0, 0, 0], ["O", "4c", 0.4902, 0.25, 0.5661], ["O", "8d", 0.2234, 0.5353, 0.724]], "relaxed_in": "r²SCAN0", "starting_structure": "a measured one from the Crystallography Open Database", "before_relaxation": {"space_group": "Pnma", "cell": {"a": 5.29, "b": 7.474, "c": 5.291}, "sites": [["Sm", "4c", 0.024, 0.25, 0.495], ["Al", "4a", 0, 0, 0], ["O", "4c", 0.4903, 0.25, 0.5644], ["O", "8d", 0.223, 0.5335, 0.7234]]}}, "measured": ["Measured at an unlisted temperature: a = 5.290 Å, b = 7.474 Å and c = 5.291 Å (Marezio et al., Journal of Solid State Chemistry 4, 11, 1972; COD 1524853). The relaxed volume is 1.9% smaller. In the measured cell, the relaxed fractional coordinates put every atom within 0.03 Å of its measured place."], "notes_on_the_results": {"notes": ["Relaxed SmAlO₃: space group Pnma, 20 atoms in the primitive cell, 10.26 Å³ per atom, 7.29 g/cm³", "Neighbours: Sm has 9 O at 2.32 to 2.86 Å [1 more O at 2.95 Å]. Al has 6 O (2 at 1.88 and 4 at 1.89 Å) [AlO₆ octahedron]. O1 has 2 Al at 1.89 Å (159° apart) and 3 Sm (1 at 2.32, 1 at 2.46 and 1 at 2.86 Å). O2 has 2 Al at 1.88 and 1.89 Å (160° apart) and 3 Sm (1 at 2.37, 1 at 2.50 and 1 at 2.65 Å). The shortest Sm–Al distance is 3.10 Å, Sm–Sm 3.67 Å and Al–Al 3.71 Å.", "Formation energy: −3.701 eV per atom, from rhombohedral Sm (space group R-3m), fcc Al (space group Fm-3m) and O₂ molecules.", "Magnetism: no moments. Sm's 4f moment is left out, since its 4f electrons are held in the core.", "r²SCAN had relaxed the crystal to 10.44 Å³ per atom.", "Band gap (r²SCAN0): 7.31 eV, indirect, from the zone-boundary point k = (0.5, 0, 0.5) to Γ. The least direct gap is 7.33 eV, at Γ. On this structure r²SCAN's gap is 5.16 eV, and its least direct gap is 5.18 eV. Here k is in the reciprocal axes of the conventional cell."]}, "run_times": {"this_calculation": ["The learned potential PET-OMat, first guess at the structure, which DFT may not use (20 atoms): 14 s on 4 vCPUs (AMD EPYC).", "Our DFT code, r²SCAN single point, 4 runs (20 atoms): from 2 s (3×3×3 k-mesh) to 19 s (54 k-points, spin-polarised) on 4 vCPUs (AMD EPYC), summing to 38 s.", "Our DFT code, r²SCAN relaxation (20 atoms, 54 k-points, 7 steps): 19 s on 16 vCPUs (AMD EPYC).", "Our DFT code, r²SCAN0 relaxation (20 atoms, 3×3×3 k-mesh, 6 steps): 2.1 min on 16 vCPUs (AMD EPYC).", "Our DFT code, r²SCAN single point with band energies (20 atoms, 54 k-points, bands at 80 k-points): 4 s on 16 vCPUs (AMD EPYC).", "Our DFT code, r²SCAN single point with band energies (20 atoms, 54 k-points, bands at 23 k-points): 7 s on 4 vCPUs (AMD EPYC).", "Our DFT code, r²SCAN0 single point with band energies (20 atoms, 24 k-points, bands at 2 k-points): 31 s on 16 vCPUs (AMD EPYC).", "Together these used 51 vCPU-minutes."]}}